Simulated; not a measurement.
{"formula": "Y2RuIr3Si4", "space_group": "P-4m2", "property": "orbital make-up of the electronic states", "method": {"name": "r²SCAN, with Löwdin's projections of the states", "program": "our DFT code", "known_error": "In our tests on 61 crystals, our DFT code and VASP agreed within 0.05 eV on a centre and 1 point on a share nine times in ten, but another choice of orbitals often changes a share by 10 to 60% of itself, and typically moves a centre by 0.1 eV, or by 0.3 for an early metal's d and 0.7 for a metal's p."}, "notes": ["Our DFT code projects the states on free atoms' orbitals, made orthogonal by Löwdin's method, and our own script averages over energy, so counts and shares are approximate.", "A shell's centre is the mean energy of the middle 80% of its filled states, over all its element's atoms, and its marks are the means around their 10% and 90% points. Its count includes its share of the bonds, so a formally empty shell has one too.", "Energies are from the Fermi level, and states are counted down to −12 eV, or −17 for Y 4d and Si 3p. A shell may have gaps between its marks, so its centre is a mean and needn't be a level. Weight in a distant band can pull a mark far out, and the centre too.", "Densities of states are of both spins, and are converged to about 5%, except beside narrow peaks and in dips. Those at the Fermi level are averaged over about 0.1 eV, so beside a steep edge they take in its tail.", "The rest of the states lies in shells that aren't named, such as most elements' outer s, or in no orbital, as between the atoms. Most metals' empty p shells aren't projected on, so their neighbours' counts and shares take in part of that weight.", "The d shell of Y is wide enough to take in part of the neighbours' states, so its weight in the filled states and at the Fermi level can be too high.", "These states are calculated without spin–orbit coupling, which would split Ir 5d."], "structure": {"cell": {"a": 4.157, "c": 9.597}, "sites": [["Y", "2g", 0, 0.5, 0.2506], ["Ru", "1a", 0, 0, 0], ["Ir", "1b", 0.5, 0.5, 0], ["Ir", "2g", 0, 0.5, 0.6276], ["Si", "1c", 0.5, 0.5, 0.5], ["Si", "1d", 0, 0, 0.5], ["Si", "2g", 0, 0.5, 0.8755]], "relaxed_in": "r²SCAN", "starting_structure": "a calculated one from the Alexandria database"}, "values": {"filled_shells": {"Y 4d": {"electrons_per_atom": 2.0, "centre_eV": -2.96, "lower_mark_eV": -8.0, "upper_mark_eV": -0.3}, "Ru 4d": {"electrons_per_atom": 7.6, "centre_eV": -2.53, "lower_mark_eV": -5.3, "upper_mark_eV": -0.9}, "Ir 5d": {"electrons_per_atom": 8.1, "centre_eV": -3.46, "lower_mark_eV": -5.9, "upper_mark_eV": -1.4}, "Si 3p": {"electrons_per_atom": 2.8, "centre_eV": -4.18, "lower_mark_eV": -6.9, "upper_mark_eV": -0.9}}, "states_at_the_fermi_level_per_eV_per_atom": 0.43, "mean_states_per_eV_per_atom_in_ranges_from_the_fermi_level": {"−1.5 to 0 eV": 0.55, "−0.3 to 0 eV": 0.47, "0 to 0.3 eV": 0.45, "0 to 1.5 eV": 0.37}, "shares_at_the_fermi_level_percent": {"Y 4d": 29, "Si 3p": 27, "Ir 5d": 22, "Ru 4d": 9, "the rest": 12}, "states_at_the_fermi_level_per_eV_per_atom_of_its_element": {"Y 4d": 0.63, "Ru 4d": 0.4, "Ir 5d": 0.32, "Si 3p": 0.28}}, "ground_state": {"method": "r²SCAN", "program": "our DFT code", "energy_above_hull_meV_per_atom": 47, "magnetic_order": "none"}, "notes_on_the_results": {"notes": ["Within 1.5 eV of the Fermi level the density of states, per eV and atom and averaged over about 0.1 eV, is highest (0.66) at the lower end of that range. Within 1.5 eV of the Fermi level it is lowest (0.30) at the upper end of that range."]}, "run_times": {"this_property": ["Our DFT code, r²SCAN single point with density of states (10 atoms, 324 k-points, 1,792-point k-mesh for the density of states): 25 s on 16 vCPUs (AMD EPYC)."]}}